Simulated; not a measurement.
{"formula": "Rb2Mg3GeP4", "space_group": "C222", "property": "refractive index and optical absorption", "method": {"name": "r²SCAN+rVV10 by independent particles, moved to HSE06's gap, without excitons, local fields, phonons or spin–orbit coupling", "program": "dft", "known_error": "In our tests on 54 crystals with direct gaps over 1.2 eV, it missed the refractive index measured below the gap by 3% on average, while Abbe numbers were about a quarter too high, and absorption near the edge was often only half the measured."}, "notes": ["The onsets share the error of HSE06's gap. In our tests on 150 semiconductors to which it gave 1 to 4 eV, HSE06 missed the measured gap by 0.3 eV on average, and was up to about 1 eV too narrow in ionic ones.", "The remaining notes are on the crystal's structure and ground state.", "The gap in r²SCAN+rVV10 is typically 20 to 30% too narrow, by our tests."], "values": {"refractive_index_at_long_wavelengths": 2.53, "electronic_permittivity": 6.4, "refractive_index_at_589_nm": 2.93, "refractive_index_at_589_nm_by_polarisation": {"along a": 2.97, "along b": 2.83, "along c": 2.98}, "birefringence_at_long_wavelengths": 0.137, "birefringence_at_589_nm": 0.146, "abbe_number": null, "onset_of_direct_absorption_at_1_per_μm_eV": 2.09, "onset_above_band_gap_eV": 0.46, "onset_of_direct_absorption_at_10_per_μm_eV": 2.38, "direct_absorption_at_589_nm_per_μm": 1.1, "efficiency_of_an_ideal_solar_cell_0.5_μm_thick_by_direct_absorption_percent": 15.4}, "structure": {"cell": {"a": 5.967, "b": 14.132, "c": 5.968}, "sites": [["Rb", "4k", 0.25, 0.25, 0.256], ["Mg", "2a", 0, 0, 0], ["Mg", "2b", 0, 0.5, 0], ["Mg", "2c", 0.5, 0, 0.5], ["Ge", "2d", 0, 0, 0.5], ["P", "8l", 0.2317, 0.0987, 0.7319]], "relaxed_in": "r²SCAN+rVV10", "starting_structure": "a calculated one, made by putting other elements into a structure from the Materials Project or the Crystallography Open Database and relaxing it with the learned potential PET-OMat"}, "ground_state": {"method": "r²SCAN+rVV10", "program": "dft", "energy_above_hull_meV_per_atom": 19, "magnetic_order": "none"}, "notes_on_the_results": {"notes": ["Every transition is moved up by 0.41 eV, which makes the least direct gap 2.02 eV, as in HSE06. The band gap in HSE06 is 1.64 eV, and without phonons nothing is absorbed between the two.", "The transition across r²SCAN+rVV10's least direct gap, at Γ, is allowed: its Kane energy 2|p|²/m is 1.18 eV, as a mean over polarisations (1.7 along a, 0.00 along b and 1.9 along c). That is summed over the 2 transitions within about 0.03 eV of the lowest.", "Some polarisation reaches 1 per μm at 2.07 eV, and at 2.17 eV all of them do, a spread of 0.10 eV. By axis, it is first reached at 2.07 eV along a, 2.17 eV along b and 2.07 eV along c.", "Up to 9 eV, the mean ε₂, smoothed by 0.1 eV, has peaks of 2.7 at 2.5 eV and 16 at 5.0 eV.", "Light of 589 nm lies above the direct gap, so the index there is the real part of a complex one, which we haven't tested and which can change fast with the wavelength. The mean index doesn't rise from 656 nm to 486, where it is 2.78 and 2.71, so it has no Abbe number.", "Sunlight (AM1.5G) offers 24.5 mA/cm² above the band gap of 1.64 eV, of which a film 500 nm thick on a mirror, with no reflection at its front, absorbs 12.7 by direct transitions. With only the radiative loss of a perfect absorber with that gap, a film's efficiency would be 15.4%. With so indirect a gap a real film also absorbs with a phonon's help, as silicon does, and could be far more efficient."]}, "run_times": {"this_property": ["HSE06 single point with band energies (10 atoms, 72 k-points, bands at 6 k-points): 19 s on 16 vCPUs (AMD EPYC).", "r²SCAN+rVV10 single point with independent-particle optics (10 atoms, 72 k-points, 88 bands, k·p interpolation between the k-points): 1.8 min on 4 vCPUs (Intel Xeon).", "r²SCAN+rVV10 single point with independent-particle optics (10 atoms, 72 k-points, 1 k-point for the optics, 18 empty bands): 55 s on 4 vCPUs (Intel Xeon).", "Together these used 16 vCPU-minutes."]}}